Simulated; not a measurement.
{"formula": "YScTeO6", "space_group": "P-31c", "property": "orbital make-up of the electronic states", "method": {"name": "r²SCAN, with Löwdin's projections of the states", "program": "our DFT code", "known_error": "In our tests on 61 crystals, our DFT code and VASP agreed within 0.05 eV on a centre and 1 point on a share nine times in ten, but another choice of orbitals often changes a share by 10 to 60% of itself, and typically moves a centre by 0.1 eV, or by 0.3 for an early metal's d and 0.7 for a metal's p."}, "notes": ["Our DFT code projects the states on free atoms' orbitals, made orthogonal by Löwdin's method, and our own script averages over energy, so counts and shares are approximate.", "A shell's centre is the mean energy of the middle 80% of its filled states, over all its element's atoms, and its marks are the means around their 10% and 90% points. Its count includes its share of the bonds, so a formally empty shell has one too.", "What a shell has below the lowest energy that is counted, as in the 2s bands of N, O and F, is left out, so its count can be short.", "Energies are from the valence-band top, and states are counted down to −12 eV, or −17 for Te 5s. A shell may have gaps between its marks, so its centre is a mean and needn't be a level. Weight in a distant band can pull a mark far out, and the centre too.", "The shares of the highest filled and the lowest empty state are means over any states that are degenerate with them. Those within 0.3 eV can differ, since a flatter band nearby can outweigh that state.", "The rest of the states lies in shells that aren't named, such as most elements' outer s, or in no orbital, as between the atoms. Most metals' empty p shells aren't projected on, so their neighbours' counts and shares take in part of that weight.", "The d shells of Y and Sc are wide enough to take in part of the neighbours' states, so their weight in the filled states can be too high.", "These states are calculated without spin–orbit coupling, which would split Te 5p.", "The remaining notes are on the crystal's structure and ground state.", "The gap in r²SCAN is typically 20 to 30% too narrow, by our tests."], "structure": {"cell": {"a": 5.288, "c": 9.586}, "sites": [["Y", "2b", 0, 0, 0], ["Sc", "2c", "1/3", "2/3", 0.25], ["Te", "2d", "2/3", "1/3", 0.25], ["O", "12i", 0.0255, 0.3697, 0.6379]], "relaxed_in": "r²SCAN", "starting_structure": "a calculated one from the Alexandria database"}, "values": {"filled_shells": {"Y 4d": {"electrons_per_atom": 1.0, "centre_eV": -2.57, "lower_mark_eV": -5.2, "upper_mark_eV": -0.9}, "Sc 3d": {"electrons_per_atom": 1.1, "centre_eV": -2.34, "lower_mark_eV": -4.9, "upper_mark_eV": -0.7}, "Te 5s": {"electrons_per_atom": 0.7, "centre_eV": -8.73, "lower_mark_eV": -8.8, "upper_mark_eV": -8.6}, "Te 5p": {"electrons_per_atom": 1.2, "centre_eV": -4.89, "lower_mark_eV": -5.2, "upper_mark_eV": -4.3}, "O 2p": {"electrons_per_atom": 5.0, "centre_eV": -1.91, "lower_mark_eV": -4.7, "upper_mark_eV": -0.4}}, "shares_within_0.3_eV_of_the_valence_band_top_percent": {"O 2p": 96, "Y 4d": 1, "Sc 3d": 1, "the rest": 1}, "shares_within_0.3_eV_of_the_conduction_band_bottom_percent": {"Te 5s": 28, "O 2p": 27, "Sc 3d": 22, "Y 4d": 16, "the rest": 7}, "shares_of_the_highest_filled_state_percent": {"O 2p": 98, "the rest": 1}, "shares_of_the_lowest_empty_state_percent": {"Te 5s": 28, "Y 4d": 26, "O 2p": 25, "Sc 3d": 17, "the rest": 4}}, "ground_state": {"method": "r²SCAN", "program": "our DFT code", "energy_above_hull_meV_per_atom": 33, "magnetic_order": "none"}, "run_times": {"this_property": ["Our DFT code, r²SCAN single point with density of states (18 atoms, 108 k-points, 864-point k-mesh for the density of states): 13 s on 16 vCPUs (AMD EPYC)."]}}